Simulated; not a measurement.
{"formula": "ZrPd7As2", "space_group": "I4/mmm", "property": "Bader charges", "method": {"name": "r²SCAN, with Bader's analysis of the density", "program": "our DFT code", "known_error": "In our tests on over 100 crystals, our DFT code's and VASP's mean charges of an element differed by 0.01 e in the median, and by about 0.3 e at most, in perchlorates, where our DFT code's match a calculation with all the electrons."}, "notes": ["Sites are numbered by element in the order of the structure's list, and are given only where an element's atoms differ by 0.05 e or more.", "A Bader charge is not an oxidation state: in a salt it's usually smaller, and in an alloy it also counts how the atoms share the space.", "Our own script averages the atoms' charges, and gives any maximum of the density on a bond between two like atoms of a non-metal or metalloid to those atoms.", "Electrons between the atoms, as in an electride, count as an atom's unless the density has a maximum there."], "structure": {"cell": {"a": 4.071, "c": 19.907}, "sites": [["Zr", "2a", 0, 0, 0], ["Pd", "2b", 0, 0, 0.5], ["Pd", "4d", 0, 0.5, 0.25], ["Pd", "8g", 0, 0.5, 0.0987], ["As", "4e", 0, 0, 0.3255]], "relaxed_in": "r²SCAN", "starting_structure": "a calculated one from the Alexandria database"}, "values": {"mean_charges_e": {"Zr": 1.85, "Pd": -0.29, "As": 0.09}, "charges_of_unlike_sites_e": {"Pd1": -0.53, "Pd2": -0.04, "Pd3": -0.35}, "mean_basin_volumes_Å3": {"Zr": 12.6, "Pd": 17.4, "As": 15.1}}, "ground_state": {"method": "r²SCAN", "program": "our DFT code", "energy_above_hull_meV_per_atom": 12, "magnetic_order": "none"}, "run_times": {"this_property": ["Our DFT code, r²SCAN single point with Bader charges (10 atoms, 576 k-points): 25 s on 4 vCPUs (AMD EPYC)."]}}